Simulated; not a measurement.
{"formula": "C16H10N2OS", "space_group": "P-1", "property": "spin–orbit splittings at the band edges", "method": {"name": "r²SCAN with spin–orbit coupling", "program": "dft", "known_error": "In our tests on 11 semiconductors with no atom heavier than tellurium, r²SCAN's split-off energies were typically 5% under the measured ones (in Carrier and Wei, arXiv:cond-mat/0403409), while its gaps are usually too narrow, and its spin splittings have had only one test against measurement (Sakano et al., arXiv:1205.3005)."}, "notes": ["The bands, and so the gap, were made self-consistent with spin–orbit coupling, with no atom moved.", "The crystal has an inversion, which with time reversal keeps every level twofold, so no band's spins are split.", "Coordinates of k are in the reciprocal axes of the conventional cell."], "caution": "The crystal's structure or ground state is in some doubt; see the notes after the results.", "values": {"r²SCAN_gap_without_the_coupling_eV": 1.81, "r²SCAN_gap_with_the_coupling_eV": 1.81, "valence_top_at": "near k = (0.42, −0.5, 0.04)", "conduction_bottom_at": "near k = (0.5, 0.5, −0.33)", "valence_spin_splitting_meV": 0, "valence_spin_splitting_coefficient_α_eV_Å": 0, "conduction_spin_splitting_meV": 0, "conduction_spin_splitting_coefficient_α_eV_Å": 0}, "structure": {"cell": {"a": 6.679, "b": 8.544, "c": 11.229, "alpha": 99.07, "beta": 92.99, "gamma": 90.78}, "sites": [["C", "2i", 0.0187, 0.2015, 0.4662], ["C", "2i", 0.02, 0.9914, 0.1848], ["C", "2i", 0.0302, 0.7736, 0.6516], ["C", "2i", 0.0758, 0.7121, 0.4382], ["C", "2i", 0.076, 0.1377, 0.2462], ["C", "2i", 0.1356, 0.9031, 0.0893], ["C", "2i", 0.1574, 0.1016, 0.7969], ["C", "2i", 0.1681, 0.2511, 0.8713], ["C", "2i", 0.1717, 0.6617, 0.6732], ["C", "2i", 0.2175, 0.6006, 0.4596], ["C", "2i", 0.244, 0.2244, 0.2185], ["C", "2i", 0.2655, 0.5759, 0.577], ["C", "2i", 0.3125, 0.0615, 0.719], ["C", "2i", 0.3249, 0.3584, 0.8686], ["C", "2i", 0.469, 0.1688, 0.7155], ["C", "2i", 0.4754, 0.316, 0.7895], ["H", "2i", 0.035, 0.7293, 0.3465], ["H", "2i", 0.1309, 0.1157, 0.4828], ["H", "2i", 0.2105, 0.6439, 0.7649], ["H", "2i", 0.2867, 0.53, 0.3846], ["H", "2i", 0.3123, 0.947, 0.6623], ["H", "2i", 0.3313, 0.4724, 0.9269], ["H", "2i", 0.3737, 0.4878, 0.5942], ["H", "2i", 0.4022, 0.6005, 0.2128], ["H", "2i", 0.4119, 0.863, 0.3452], ["H", "2i", 0.4939, 0.8852, 0.9383], ["O", "2i", 0.3677, 0.84, 0.9609], ["N", "2i", 0.2972, 0.9533, 0.0486], ["N", "2i", 0.3732, 0.3111, 0.2049], ["S", "2i", 0.0325, 0.7137, 0.0343]], "relaxed_in": "r²SCAN+rVV10", "starting_structure": "a measured one from the Crystallography Open Database"}, "ground_state": {"method": "r²SCAN+rVV10", "program": "dft", "energy_above_hull_meV_per_atom": 316, "magnetic_order": "none"}, "notes_on_the_results": {"notes": ["Without the coupling, neither edge is a threefold level that lies clear of the other bands, so no split-off energy is given.", "The remaining notes are on the crystal's structure and ground state.", "In our tests on crystals of molecules, so narrow a gap in r²SCAN+rVV10 was typically 25 to 40% narrower than HSE06's, which may itself be too narrow."]}, "run_times": {"this_property": ["r²SCAN single point, 2 runs (60 atoms): 14 s (18 k-points) and 16 s (72 k-points) on 16 vCPUs.", "r²SCAN single point with band energies, 3 runs (60 atoms, 18 k-points): from 8 s (bands at 30 k-points) to 15 s (bands at 96 k-points) on 16 vCPUs (AMD EPYC), summing to 34 s.", "r²SCAN+SOC single point with band energies (60 atoms, 18 k-points, with a search for the band edges over many further k-points): 42 s on 16 vCPUs (AMD EPYC).", "Together these used 28 vCPU-minutes."]}}